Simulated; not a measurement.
{"material": "amorphous Ba₂Nd₂O₅ on 4H-SiC", "family": "amorphous insulators on GaN and silicon carbide", "design": {"channel": "4H-SiC", "host": "Nd", "guest": "Ba", "share": 0.5, "nitrogen": 0}, "what": "one cell of amorphous Ba₂Nd₂O₅", "formula": "Ba20Nd20O50", "method": "Quenched from the melt with the learned potential PET-MAD, which also gave the vibrations, and relaxed with its cell in r²SCAN (our DFT code). The gap with vibrations is from one snapshot, so its difference from the gap at rest is noisy. A gap is at Γ. It passes over one filled level for every 20 anions, and up to as many empty ones that are spread over fewer than ten atoms. The optical permittivity is from r²SCAN in VASP.", "check_against_measurements": {"summary": "Barriers for holes were compared with 18 photoemission values from three groups, mostly of simple oxides on GaN. A change of insulator within one group's values was 0.63 eV off, against 1.03 eV for predicting no change, but among the metal oxides alone it was hardly better than predicting no change. Barriers for electrons failed the same check (1.6 eV off, no better than no change), and oxynitrides, the interface's own dipole and the other properties are unchecked.", "properties": {"barrier for holes": {"bar": "missed, with an error in a change of 0.63 eV, where 0.5 was allowed and predicting no change gives 1.03", "least_change_taken_as_resolved": "0.65 eV"}}, "failed": {"barrier for electrons": "an error in a change of 1.63 eV, against a bar of 0.50 and 1.60 for predicting no change"}}, "known_limit": "Against 12 measured cases on GaN and SiC, ten of this method's conduction edges were within about 0.8 eV, as often high as low. MgO's was about 3 eV too low, and that of an oxide of Al and Ti 1.5 eV too high. So a change in the barrier for electrons between insulators was no better than predicting none. Where our DFT code holds a lanthanide's 4f shell in the core, it uses pslibrary's PAW files with an added f projector. That projector was set by agreement with VASP, so a repeat in VASP isn't wholly independent.", "caveats": ["The learned potential treated Nd as La. DFT has Nd with its 4f shell in the core, so the edges leave out any 4f levels.", "By our own rule, a cell is partly crystallised if its cations' strongest Bragg peak is over half a perfect crystal's. Glassy ones have 0.15 to 0.4 of it, and some lie between.", "The hybrid's gaps of these glasses can miss those of real films by about 2 eV either way. Silica's is 9.9 eV against a measured 8.9 (Afanas'ev and Stesmans, 2000), and MgO's barriers on GaN are 2.3 eV for holes and 0.1 for electrons, against a measured 1.2 and 2.8 (Supardan and colleagues, 2019)."], "quench_ps": 13.8, "partly_crystallised": false, "density_g_cm3": 5.666, "optical_permittivity_zz": 3.76, "gap_ev": {"r2scan": 2.86, "hse06": 3.76, "dielectric_dependent_pbe0": 4.617, "dielectric_dependent_pbe0_with_vibrations": 4.522}, "cations": {"Ba": {"anions_around": 4.95, "median_bond_angstrom": 2.664}, "Nd": {"anions_around": 5.65, "median_bond_angstrom": 2.379}}, "largest_force_left_ev_angstrom": 0.092, "structure_from_learned_potential": {"lattice_angstrom": [[12.602, 0.0, 0.0], [0.0, 12.602, 0.0], [0.0, 0.0, 12.602]], "sites_fractional": [["Ba", 0.4458, 0.6907, 0.5575], ["O", 0.9141, 0.8734, 0.3515], ["O", 0.1079, 0.4183, 0.9197], ["Ba", 0.232, 0.5538, 0.7938], ["Nd", 0.8852, 0.0377, 0.2671], ["O", 0.6389, 0.4906, 0.4773], ["Ba", 0.4159, 0.0253, 0.0787], ["O", 0.5186, 0.9425, 0.458], ["O", 0.681, 0.1382, 0.7935], ["O", 0.0557, 0.7316, 0.8979], ["Nd", 0.2521, 0.3922, 0.0611], ["Ba", 0.7008, 0.2869, 0.478], ["Nd", 0.9364, 0.8532, 0.995], ["O", 0.8339, 0.5795, 0.3079], ["Nd", 0.6316, 0.8453, 0.1078], ["Nd", 0.7375, 0.5457, 0.9985], ["O", 0.3212, 0.2136, 0.0914], ["Nd", 0.7035, 0.5427, 0.6461], ["Ba", 0.9491, 0.7396, 0.716], ["O", 0.3773, 0.431, 0.1998], ["O", 0.3034, 0.2439, 0.465], ["Ba", 0.1077, 0.2778, 0.463], ["O", 0.1587, 0.3014, 0.2361], ["O", 0.7938, 0.6941, 0.5892], ["O", 0.2553, 0.9349, 0.4929], ["O", 0.6758, 0.7653, 0.2747], ["O", 0.8949, 0.2436, 0.8313], ["Ba", 0.8585, 0.0616, 0.7177], ["Nd", 0.5826, 0.0803, 0.3341], ["Nd", 0.2888, 0.5485, 0.3224], ["Nd", 0.723, 0.3183, 0.8018], ["Nd", 0.5005, 0.4931, 0.8339], ["O", 0.1001, 0.2785, 0.6626], ["O", 0.0539, 0.0815, 0.3513], ["Ba", 0.7262, 0.0689, 0.9848], ["O", 0.6267, 0.385, 0.9411], ["O", 0.2077, 0.7217, 0.3496], ["Ba", 0.9702, 0.282, 0.0043], ["Ba", 0.5529, 0.3376, 0.1222], ["Nd", 0.5631, 0.0525, 0.6861], ["O", 0.7604, 0.1023, 0.3804], ["O", 0.7992, 0.727, 0.0158], ["O", 0.0082, 0.7257, 0.1251], ["Ba", 0.3898, 0.8472, 0.3259], ["O", 0.8043, 0.5033, 0.8148], ["O", 0.4433, 0.8303, 0.1291], ["O", 0.5974, 0.3927, 0.6976], ["O", 0.3894, 0.0772, 0.2919], ["Nd", 0.1048, 0.891, 0.3973], ["Nd", 0.3725, 0.0716, 0.5005], ["Nd", 0.6328, 0.5846, 0.3198], ["O", 0.0714, 0.8006, 0.566], ["O", 0.8434, 0.3835, 0.6029], ["O", 0.9029, 0.4664, 0.0616], ["O", 0.8722, 0.9155, 0.8428], ["O", 0.5536, 0.6283, 0.7077], ["Ba", 0.6707, 0.785, 0.8198], ["Nd", 0.8603, 0.742, 0.2321], ["Ba", 0.2003, 0.7611, 0.138], ["Ba", 0.7291, 0.8595, 0.4799], ["Nd", 0.1474, 0.1125, 0.1958], ["O", 0.3577, 0.4061, 0.7377], ["O", 0.0509, 0.5586, 0.67], ["O", 0.3246, 0.539, 0.4976], ["O", 0.9844, 0.1108, 0.1165], ["O", 0.625, 0.5158, 0.153], ["O", 0.583, 0.6344, 0.9443], ["O", 0.4487, 0.6426, 0.3228], ["O", 0.3579, 0.5031, 0.9585], ["Ba", 0.446, 0.3785, 0.5568], ["Ba", 0.2631, 0.2363, 0.7574], ["Ba", 0.9041, 0.547, 0.4874], ["Nd", 0.1615, 0.6341, 0.5347], ["O", 0.0946, 0.4964, 0.4183], ["O", 0.8177, 0.923, 0.1274], ["O", 0.281, 0.7082, 0.6643], ["O", 0.7, 0.9442, 0.6575], ["O", 0.1623, 0.5433, 0.1334], ["O", 0.6027, 0.0363, 0.1521], ["Ba", 0.2206, 0.8889, 0.6846], ["Ba", 0.0101, 0.4552, 0.2436], ["O", 0.5447, 0.2604, 0.3136], ["Ba", 0.4536, 0.6212, 0.0942], ["Nd", 0.9793, 0.3923, 0.7307], ["Nd", 0.0287, 0.5812, 0.997], ["Nd", 0.3558, 0.2584, 0.2851], ["O", 0.5485, 0.1652, 0.5471], ["O", 0.1868, 0.935, 0.2186], ["O", 0.6053, 0.9275, 0.9415], ["O", 0.3604, 0.0591, 0.6874]]}, "structure_after_r2scan": {"lattice_angstrom": [[12.75, 0.036, -0.432], [0.036, 11.575, -0.101], [-0.432, -0.101, 12.787]], "sites_fractional": [["Ba", 0.4276, 0.6995, 0.553], ["O", 0.934, 0.8778, 0.3394], ["O", 0.1069, 0.4144, 0.8975], ["Ba", 0.2408, 0.5694, 0.8142], ["Nd", 0.9071, 0.0604, 0.3052], ["O", 0.626, 0.5173, 0.4769], ["Ba", 0.3847, 0.0362, 0.0203], ["O", 0.5322, 0.951, 0.4199], ["O", 0.7109, 0.1639, 0.8315], ["O", 0.0665, 0.7406, 0.9266], ["Nd", 0.2489, 0.3715, 0.065], ["Ba", 0.6869, 0.2652, 0.4904], ["Nd", 0.9463, 0.8644, 0.0051], ["O", 0.8024, 0.6319, 0.3195], ["Nd", 0.5774, 0.8341, 0.0481], ["Nd", 0.7433, 0.5591, 0.0342], ["O", 0.2134, 0.1781, 0.0161], ["Nd", 0.6925, 0.5509, 0.6396], ["Ba", 0.971, 0.7465, 0.724], ["O", 0.3935, 0.4009, 0.1898], ["O", 0.3416, 0.2201, 0.4627], ["Ba", 0.1438, 0.2687, 0.4572], ["O", 0.2051, 0.2925, 0.243], ["O", 0.7945, 0.7136, 0.6223], ["O", 0.2909, 0.9029, 0.4879], ["O", 0.6283, 0.7977, 0.2323], ["O", 0.9221, 0.2513, 0.8241], ["Ba", 0.8552, 0.074, 0.7233], ["Nd", 0.6221, 0.0383, 0.282], ["Nd", 0.2855, 0.5319, 0.3073], ["Nd", 0.7613, 0.3525, 0.824], ["Nd", 0.5145, 0.4976, 0.8393], ["O", 0.1182, 0.2463, 0.6582], ["O", 0.0845, 0.0808, 0.353], ["Ba", 0.7359, 0.0579, 0.0067], ["O", 0.652, 0.409, 0.9544], ["O", 0.1653, 0.6741, 0.349], ["Ba", 0.0055, 0.2383, 0.998], ["Ba", 0.5689, 0.3137, 0.1154], ["Nd", 0.5681, 0.0745, 0.7525], ["O", 0.7731, 0.0855, 0.4161], ["O", 0.765, 0.818, 0.0295], ["O", 0.9384, 0.6896, 0.1081], ["Ba", 0.3868, 0.8628, 0.2896], ["O", 0.834, 0.5584, 0.8702], ["O", 0.3948, 0.8214, 0.0738], ["O", 0.6135, 0.3997, 0.7242], ["O", 0.3515, 0.0764, 0.2134], ["Nd", 0.118, 0.8686, 0.3886], ["Nd", 0.4173, 0.0565, 0.5236], ["Nd", 0.62, 0.6107, 0.316], ["O", 0.0732, 0.7904, 0.5539], ["O", 0.8317, 0.4038, 0.6426], ["O", 0.9056, 0.4315, 0.0681], ["O", 0.8859, 0.9176, 0.8461], ["O", 0.5525, 0.6373, 0.7114], ["Ba", 0.696, 0.7876, 0.8131], ["Nd", 0.8164, 0.7924, 0.2175], ["Ba", 0.1947, 0.7497, 0.095], ["Ba", 0.7186, 0.8869, 0.5045], ["Nd", 0.1622, 0.0914, 0.1914], ["O", 0.3661, 0.4175, 0.7403], ["O", 0.07, 0.5584, 0.6855], ["O", 0.3102, 0.5161, 0.4808], ["O", 0.989, 0.0406, 0.1022], ["O", 0.6327, 0.5131, 0.1674], ["O", 0.585, 0.6547, 0.9634], ["O", 0.4296, 0.6422, 0.303], ["O", 0.3757, 0.4475, 0.9626], ["Ba", 0.4484, 0.3778, 0.5763], ["Ba", 0.2712, 0.2377, 0.7877], ["Ba", 0.8859, 0.5658, 0.4908], ["Nd", 0.1578, 0.6093, 0.5348], ["O", 0.0479, 0.4687, 0.4416], ["O", 0.7736, 0.9948, 0.1991], ["O", 0.2795, 0.701, 0.6642], ["O", 0.6771, 0.9544, 0.6779], ["O", 0.1726, 0.5371, 0.1285], ["O", 0.5672, 0.0667, 0.1078], ["Ba", 0.2229, 0.9024, 0.6669], ["Ba", 0.005, 0.5287, 0.2431], ["O", 0.5722, 0.2272, 0.3107], ["Ba", 0.4465, 0.5933, 0.0959], ["Nd", 0.0082, 0.3761, 0.7185], ["Nd", 0.9946, 0.5553, 0.9665], ["Nd", 0.3861, 0.2416, 0.2962], ["O", 0.5537, 0.1712, 0.5908], ["O", 0.1867, 0.9006, 0.2257], ["O", 0.5758, 0.9504, 0.9022], ["O", 0.379, 0.0566, 0.7028]]}, "run_times": ["r²SCAN and HSE06 on the channel's crystal in our DFT code (8 atoms): 8 s on 16 vCPUs (Intel Xeon).", "melt, quench and vibrations of the glass with PET-MAD, 6 runs (90 atoms): 1,084 to 1,585 s each on 4 vCPUs (AMD EPYC).", "r²SCAN relaxation of the glass in our DFT code, 6 runs (90 atoms): 203 to 936 s each on 16 vCPUs (AMD EPYC, Intel Xeon).", "levels of the glass in our DFT code, once with HSE06 and twice with dielectric-dependent PBE0, 6 runs (90 atoms): 260 to 542 s each on 16 vCPUs (AMD EPYC).", "melt and quench of the insulator on the channel with PET-MAD, 10 runs (261 atoms): 776 to 1,365 s each on 16 vCPUs (AMD EPYC, Intel Xeon).", "r²SCAN relaxation of the stack in our DFT code, 10 runs (357 atoms): 245 to 830 s each on 16 vCPUs (AMD EPYC, Intel Xeon)."]}